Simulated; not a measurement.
{"formula": "FeP3O11", "space_group": "C2/c", "property": "band gap", "method": {"name": "HSE06, without phonons or spin–orbit coupling", "program": "dft", "known_error": "In our tests on 44 magnetic insulators of 3d metals, HSE06 missed the measured gap, mostly an edge of absorption, by 0.7 eV on average, and was usually too wide."}, "notes": ["Excitations within a partly filled d shell can absorb light far below this gap.", "Coordinates of k are in the reciprocal axes of the conventional cell.", "The remaining notes are on the crystal's structure and ground state.", "r²SCAN+U can choose the wrong magnetic order, or give one to a crystal that really has none."], "values": {"band_gap_eV": 4.04, "gap_type": "direct", "valence_top_at": "zone-boundary point k = (0.5, 0.5, −0.5)", "conduction_bottom_at": "zone-boundary point k = (0.5, 0.5, −0.5)", "least_direct_gap_eV": 4.04, "sizes_of_the_largest_moments_within_atomic_spheres_μB": {"Fe": 4.14}}, "structure": {"cell": {"a": 12.138, "b": 7.691, "c": 9.077, "beta": 108.86}, "sites": [["Fe", "4c", 0.25, 0.25, 0], ["P", "4e", 0, 0.6806, 0.25], ["P", "8f", 0.1651, 0.4097, 0.2941], ["O", "4e", 0, 0.1815, 0.25], ["O", "8f", 0.0775, 0.4506, 0.686], ["O", "8f", 0.0781, 0.2224, 0.8858], ["O", "8f", 0.083, 0.29, 0.3632], ["O", "8f", 0.2179, 0.3085, 0.1955], ["O", "8f", 0.241, 0.5023, 0.9379]], "relaxed_in": "r²SCAN+U (U = 2.5 eV on Fe)", "starting_structure": "a calculated one from the Alexandria database"}, "ground_state": {"method": "r²SCAN+U", "program": "dft", "energy_above_hull_meV_per_atom": 129, "band_gap_eV": 2.67, "magnetic_order": "antiferromagnetic"}, "notes_on_the_results": {"notes": ["The conduction bands are as low at the zone-boundary point k = (1, 0, −0.5), to within 0.01 eV."]}, "run_times": {"this_property": ["HSE06 single point with band energies (30 atoms, 18 k-points, bands at 5 k-points, spin-polarised): 72 s on 16 vCPUs (AMD EPYC)."]}}